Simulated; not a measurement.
{"formula": "CsNa2Cl3·2H2O", "space_group": "C2/c", "property": "Bader charges", "method": {"name": "r²SCAN, with Bader's analysis of the density", "program": "our DFT code", "known_error": "In our tests on over 100 crystals, our DFT code's and VASP's mean charges of an element differed by 0.01 e in the median, and by about 0.3 e at most, in perchlorates, where our DFT code's match a calculation with all the electrons."}, "notes": ["A Bader charge is not an oxidation state: in a salt it's usually smaller, and in an alloy it also counts how the atoms share the space.", "Our own script averages the atoms' charges, and gives any maximum of the density on a bond between two like atoms of a non-metal or metalloid to those atoms.", "The remaining notes are on the crystal's structure and ground state.", "The gap in r²SCAN is typically 20 to 30% too narrow, by our tests."], "structure": {"cell": {"a": 17.054, "b": 5.806, "c": 10.627, "beta": 127.33}, "sites": [["Cs", "4c", 0.25, 0.25, 0], ["Na", "4a", 0, 0, 0], ["Na", "4e", 0, 0.335, 0.25], ["O", "8f", 0.1071, 0.2962, 0.1811], ["H", "8f", 0.1133, 0.4348, 0.1353], ["H", "8f", 0.1755, 0.251, 0.261], ["Cl", "4e", 0, 0.8199, 0.25], ["Cl", "8f", 0.1584, 0.2677, 0.5736]], "relaxed_in": "r²SCAN", "starting_structure": "a measured one from the Crystallography Open Database"}, "values": {"mean_charges_e": {"Cs": 0.87, "Na": 0.89, "O": -1.27, "H": 0.6, "Cl": -0.84}, "mean_basin_volumes_Å3": {"Cs": 37.0, "Na": 9.0, "O": 19.9, "H": 2.2, "Cl": 35.2}}, "ground_state": {"method": "r²SCAN", "program": "our DFT code", "energy_above_hull_meV_per_atom": 0, "magnetic_order": "none"}, "run_times": {"this_property": ["Our DFT code, r²SCAN single point with Bader charges (24 atoms, 108 k-points): 13 s on 16 vCPUs (AMD EPYC)."]}}